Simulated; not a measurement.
{"formula": "CsYHgF6", "space_group": "Imma", "property": "orbital make-up of the electronic states", "method": {"name": "r²SCAN, with Löwdin's projections of the states", "program": "our DFT code", "known_error": "In our tests on 61 crystals, our DFT code and VASP agreed within 0.05 eV on a centre and 1 point on a share nine times in ten, but another choice of orbitals often changes a share by 10 to 60% of itself, and typically moves a centre by 0.1 eV, or by 0.3 for an early metal's d and 0.7 for a metal's p."}, "notes": ["Our DFT code projects the states on free atoms' orbitals, made orthogonal by Löwdin's method, and our own script averages over energy, so counts and shares are approximate.", "A shell's centre is the mean energy of the middle 80% of its filled states, over all its element's atoms, and its marks are the means around their 10% and 90% points. Its count includes its share of the bonds, so a formally empty shell has one too.", "What a shell has below the lowest energy that is counted, as in the 2s bands of N, O and F, is left out, so its count can be short.", "Energies are from the valence-band top, and states are counted down to −12 eV, or −17 for Cs 5p and Hg 5d. A shell may have gaps between its marks, so its centre is a mean and needn't be a level. Weight in a distant band can pull a mark far out, and the centre too.", "The shares of the highest filled and the lowest empty state are means over any states that are degenerate with them. Those within 0.3 eV can differ, since a flatter band nearby can outweigh that state.", "The empty d shell of Cs isn't projected on, so the other atoms' shares take in part of that weight.", "The d shell of Y is wide enough to take in part of the neighbours' states, so its weight in the filled states can be too high.", "These states are calculated without spin–orbit coupling, which would split Cs 5p and Hg 5d.", "The remaining notes are on the crystal's structure and ground state.", "The gap of a halide in r²SCAN is typically 25 to 35% too narrow, by our tests.", "With spin–orbit coupling a gap in r²SCAN is usually too narrow, so it needn't be nearer the real one than the gap without."], "caution": "Some of these results are doubtful; see the notes after them.", "structure": {"cell": {"a": 7.78, "b": 8.361, "c": 11.955}, "sites": [["Cs", "4e", 0, 0.25, 0.5815], ["Y", "4a", 0, 0, 0], ["Hg", "4c", 0.25, 0.25, 0.25], ["F", "4e", 0, 0.25, 0.3357], ["F", "4e", 0, 0.25, 0.9483], ["F", "16j", 0.2042, 0.0447, 0.1183]], "relaxed_in": "r²SCAN", "starting_structure": "a calculated one from the Alexandria database"}, "values": {"filled_shells": {"Cs 5p": {"electrons_per_atom": 6.0, "centre_eV": -6.21, "lower_mark_eV": -6.3, "upper_mark_eV": -6.0}, "Y 4d": {"electrons_per_atom": 1.0, "centre_eV": -3.21, "lower_mark_eV": -4.5, "upper_mark_eV": -2.0}, "Hg 5d": {"electrons_per_atom": 9.9, "centre_eV": -3.78, "lower_mark_eV": -5.0, "upper_mark_eV": -1.0}, "F 2p": {"electrons_per_atom": 5.7, "centre_eV": -2.51, "lower_mark_eV": -4.2, "upper_mark_eV": -1.4}}, "shares_within_0.3_eV_of_the_valence_band_top_percent": {"F 2p": 60, "Hg 5d": 35, "Y 4d": 1, "the rest": 4}, "shares_within_0.3_eV_of_the_conduction_band_bottom_percent": {"F 2p": 16, "Y 4d": 1, "the rest": 82}, "shares_of_the_highest_filled_state_percent": {"F 2p": 61, "Hg 5d": 35, "the rest": 4}, "shares_of_the_lowest_empty_state_percent": {"F 2p": 14, "Y 4d": 1, "the rest": 85}}, "ground_state": {"method": "r²SCAN", "program": "our DFT code", "energy_above_hull_meV_per_atom": 99, "magnetic_order": "none"}, "notes_on_the_results": {"notes": ["The highest energy at which Cs 5p holds most of the states is −6.05 eV, and the next band begins 0.20 eV above that.", "The rest of the states lies in shells that aren't named, such as most elements' outer s, or in no orbital, as between the atoms. At the conduction-band bottom it is so large that the named shells are a poor description. Most metals' empty p shells aren't projected on, so their neighbours' counts and shares take in part of that weight."]}, "run_times": {"this_property": ["Our DFT code, r²SCAN single point with density of states (18 atoms, 5×5×5 k-mesh, 10×10×10 k-mesh for the density of states): 60 s on 16 vCPUs (Intel Xeon)."]}}